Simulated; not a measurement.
{"formula": "BaAl2O4", "space_group": "P6_3", "property": "elastic stiffness", "method": {"name": "r²SCAN, from the stresses under strains of about 1% with the atoms relaxed, at 0 K", "program": "dft", "known_error": "In our tests of r²SCAN on semiconductors and insulators without moments, the bulk modulus was typically 6% from the measured one (167 crystals), and the shear modulus 4%, mostly too high (57)."}, "notes": ["The constants are the independent ones, in Voigt's notation, with x along a and y in the plane of a and b.", "The first three moduli are a polycrystal's, as Hill's means of Reuss's and Voigt's bounds, and they give the sound speeds and the Debye temperature. The hydrostatic bulk modulus is a single crystal's, in the limit of zero pressure. The minimum conductivity is Cahill's estimate of what vibrations alone would carry in the same solid fully disordered, at high temperature, and isn't the crystal's.", "An elastically stable crystal can still have unstable vibrations.", "The remaining notes are on the crystal's structure and ground state.", "The gap in r²SCAN is typically 20 to 30% too narrow, by our tests."], "values": {"bulk_modulus_GPa": 92.0, "shear_modulus_GPa": 41.8, "young_modulus_GPa": 109, "poisson_ratio": 0.3, "elastically_stable": true, "elastic_constants_GPa": {"C11": 150, "C12": 70.2, "C13": 58.9, "C33": 152, "C44": 40.7}, "density_g_per_cm3": 4.07, "hydrostatic_bulk_modulus_GPa": 91.9, "bulk_modulus_bounds_GPa": [91.9, 92.0], "shear_modulus_bounds_GPa": [41.7, 41.9], "universal_anisotropy_index": 0.02, "bulk_over_shear_modulus": 2.2, "young_moduli_along_x_y_z_GPa": [110, 110, 121], "linear_compressibilities_along_x_y_z_per_TPa": [3.51, 3.51, 3.86], "longitudinal_sound_speed_km_per_s": 6.02, "transverse_sound_speed_km_per_s": 3.2, "mean_sound_speed_km_per_s": 3.58, "debye_temperature_K": 433, "minimum_lattice_thermal_conductivity_W_per_m_K": 1.1}, "structure": {"cell": {"a": 10.458, "c": 8.788}, "sites": [["Ba", "2a", 0, 0, 0], ["Ba", "6c", 0.0078, 0.5008, 0.0123], ["Al", "2b", "1/3", "2/3", 0.202], ["Al", "2b", "1/3", "2/3", 0.801], ["Al", "6c", 0.1538, 0.328, 0.705], ["Al", "6c", 0.1551, 0.3311, 0.3183], ["O", "2b", "1/3", "2/3", 1.0015], ["O", "6c", -0.0031, 0.8196, 0.7342], ["O", "6c", -0.0004, 0.3135, 0.801], ["O", "6c", 0.1108, 0.3211, 0.5116], ["O", "6c", 0.1819, 0.6847, 0.744], ["O", "6c", 0.1793, 0.5009, 0.2567]], "relaxed_in": "r²SCAN", "starting_structure": "a measured one from the Crystallography Open Database"}, "ground_state": {"method": "r²SCAN", "program": "dft", "energy_above_hull_meV_per_atom": 0, "magnetic_order": "none"}, "run_times": {"this_property": ["r²SCAN relaxation in a fixed cell for the elastic constants, 2 runs (56 atoms, 36 k-points): 15 s (6 steps) and 29 s (7 steps) on one H100 GPU.", "r²SCAN relaxation in a fixed cell for the elastic constants, 3 runs (56 atoms, 36 k-points): from 88 s (5 steps) to 6.7 min (7 steps) on 16 vCPUs (Intel Xeon), summing to 11 min.", "Together these used 3.0 vCPU-hours and 44 s of an H100."]}}